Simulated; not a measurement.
{"material": "amorphous Y₈₁Ti₁₉ oxide", "family": "amorphous high-κ oxides", "design": {"base": "Y", "second": "Ti", "second_percent": 19, "third": null, "third_percent": 0, "fourth": null, "fourth_percent": 0, "nitrogen": 0}, "nominal_atomic_percent": {"O": 61.46, "Ti": 7.32, "Y": 31.21}, "method": "One cell of this glass, which learned potentials quenched from the melt and DFT then relaxed. One cell's values scatter about the glass's. Springs kept the hot anions from pairing. So fast a quench leaves more disorder than a real glass has, and the composition may really crystallise or unmix. VASP then calculated the cells in r²SCAN+rVV10 at one k-point, without spin. A cell counts as relaxed if no force is over 0.15 eV/Å. A learned potential proposes how the ions follow a strain or a field, and directions in which it slides are pinned. That can leave one cell's modulus a fifth too high. The moduli are Voigt's averages, an upper bound. Neighbours are counted within 1.32 times the cation's usual distance to its three nearest anions, and their means are over the cations. The mean bond length averages each kind of bond's median. The formation energy is from the elements' crystals and molecules, whose runs had their own cutoff and k-meshes, with no correction. The electrons' responses are plain r²SCAN's. The spectrum is of independent electrons on a finer mesh, with the empty bands raised by HSE06's shift. Tauc's line is fitted where α is 30,000 to 200,000 per cm, and no gap is given where it ends well below the cells' lowest transitions. The index is at 633 nm, from ε∞ in a finite field, with that spectrum's dispersion.", "check_against_measurements": {"summary": "Against measurements on dense films and bulk glasses of oxides and oxynitrides, this method's mean error, and its root-mean-square error in a change, were: density 1% low and 5% (45 cases); Young's modulus 18% low and 21% (29 cases); index 1% high and 3% (34 cases); dielectric constant κ 3% low and 37% (76 cases); Tauc gap 13% low and 23% (31 cases, and 1 with no value). Over amorphous materials of all sorts, they were 1% high and 2% for 50 bond lengths, and 1% high and 13% for 53 coordination numbers. No formation energy or thermal conductivity was compared.", "properties": {"density": {"bar": "met", "least_change_taken_as_resolved": "12%"}, "Young's modulus": {"bar": "missed, with an error in a change of 21% (23% among films), against a bar of 11% and 64% for predicting no change", "least_change_taken_as_resolved": "26%"}, "refractive index": {"bar": "missed, with an error in a change of 4.1% among films, against a bar of 3.5% and 19% for predicting no change", "least_change_taken_as_resolved": "7%"}, "dielectric constant κ": {"bar": "missed, with an error in a change of 37% (45% among films), against a bar of 15% and 90% for predicting no change", "least_change_taken_as_resolved": "57%"}, "Tauc gap": {"bar": "missed, with an error in a change of 23%, against a bar of 9% and 39% for predicting no change", "least_change_taken_as_resolved": "26%"}, "mean bond length": {"bar": "missed, with an error in a change of 2.7% among films, against a bar of 2% and 22% for predicting no change", "least_change_taken_as_resolved": "4%"}, "mean coordination number": {"bar": "missed, with an error in a change of 13% (15% among films), against a bar of 10% and 69% for predicting no change", "least_change_taken_as_resolved": "17%"}}}, "atoms_in_the_cell": {"O": 64, "Ti": 8, "Y": 32}, "density_g_per_cm3": 5.034, "youngs_modulus_gpa": 117.946, "mean_coordination": 6.3, "mean_bond_length_angstrom": 2.24, "formation_energy_ev_per_atom": -3.762, "static_dielectric_constant": 20.817, "refractive_index": 2.063, "tauc_gap_ev": 4.609, "bulk_modulus_gpa": 107.258, "shear_modulus_gpa": 44.788, "electronic_dielectric_constant": 4.113, "hse06_gap_between_levels_at_gamma_ev": 4.667, "failures": [], "structure_from_the_learned_potential": {"cubic_cell_side_angstrom": 11.191, "positions_angstrom": {"O": [[8.634, 0.817, 10.445], [5.379, 7.342, 1.565], [0.027, 11.095, 1.997], [4.996, 4.485, 1.876], [5.941, 4.58, 4.389], [6.002, 1.564, 4.398], [9.321, 8.79, 9.576], [9.417, 3.002, 8.855], [9.36, 9.978, 5.514], [1.169, 11.137, 10.166], [4.386, 2.343, 0.269], [8.056, 6.969, 0.877], [2.306, 4.881, 0.982], [4.773, 9.376, 3.458], [9.515, 5.928, 9.707], [4.194, 7.223, 5.509], [4.077, 9.987, 6.355], [4.647, 5.766, 10.056], [0.393, 3.882, 10.184], [3.658, 10.981, 8.917], [6.723, 8.668, 8.836], [3.727, 8.302, 8.457], [10.754, 5.814, 4.162], [6.145, 0.065, 9.428], [8.41, 7.44, 6.105], [1.895, 5.925, 8.424], [6.425, 6.196, 7.522], [9.238, 9.581, 1.314], [7.518, 1.036, 7.312], [10.275, 2.463, 0.662], [6.82, 3.5, 6.908], [1.075, 1.746, 5.152], [6.813, 1.41, 1.525], [9.316, 4.514, 6.735], [6.768, 9.709, 6.056], [1.547, 7.263, 5.009], [9.383, 8.16, 3.559], [3.536, 1.553, 6.162], [4.736, 2.333, 8.882], [3.083, 4.942, 4.114], [0.85, 8.066, 10.417], [5.624, 9.935, 0.976], [9.604, 1.898, 6.056], [0.956, 4.171, 6.359], [0.664, 3.458, 2.834], [3.356, 8.653, 0.068], [2.943, 10.597, 2.138], [6.921, 3.992, 10.069], [6.974, 7.318, 3.922], [3.62, 3.99, 6.811], [1.882, 2.266, 0.776], [1.332, 9.687, 6.925], [8.905, 1.694, 3.432], [10.289, 11.085, 8.168], [3.623, 2.184, 2.926], [1.452, 2.023, 8.21], [10.655, 7.282, 7.57], [2.991, 7.584, 2.727], [7.463, 10.228, 3.504], [8.591, 4.347, 4.098], [10.655, 5.397, 1.178], [0.35, 8.2, 1.88], [0.554, 9.769, 4.285], [7.855, 4.412, 1.442]], "Ti": [[0.585, 3.707, 0.854], [2.994, 9.794, 7.72], [8.518, 2.811, 7.289], [4.152, 8.745, 1.814], [3.574, 3.406, 1.468], [10.589, 9.406, 2.774], [7.856, 8.818, 4.9], [2.087, 2.624, 6.646]], "Y": [[5.272, 0.856, 7.407], [8.15, 10.597, 8.818], [9.043, 0.69, 1.482], [2.782, 8.976, 4.559], [0.069, 9.11, 8.703], [7.915, 0.581, 5.072], [10.759, 1.467, 9.733], [10.682, 7.714, 5.429], [7.172, 3.11, 3.012], [11.051, 0.068, 6.069], [9.08, 4.142, 10.83], [10.049, 7.536, 0.11], [4.395, 3.175, 4.822], [1.504, 9.807, 0.597], [5.352, 4.424, 8.424], [5.21, 0.282, 2.692], [6.21, 5.596, 0.397], [10.562, 3.564, 4.777], [9.061, 5.914, 2.724], [2.867, 1.602, 9.943], [11.077, 5.03, 8.254], [2.58, 5.854, 6.305], [2.662, 6.583, 10.282], [5.102, 9.477, 10.052], [5.51, 8.13, 6.966], [6.418, 1.869, 10.588], [4.857, 6.309, 3.57], [1.42, 5.911, 3.003], [8.402, 7.184, 8.333], [7.484, 5.361, 5.72], [7.242, 8.688, 1.965], [1.515, 1.319, 2.884]]}}, "structure_relaxed_by_dft": {"cubic_cell_side_angstrom": 11.194, "positions_angstrom": {"O": [[8.631, 0.788, 10.423], [5.377, 7.33, 1.585], [0.019, 11.086, 1.955], [5.021, 4.418, 1.876], [5.941, 4.595, 4.381], [6.0, 1.577, 4.381], [9.335, 8.779, 9.563], [9.43, 3.009, 8.858], [9.383, 10.004, 5.502], [1.175, 11.146, 10.179], [4.388, 2.22, 0.308], [8.05, 6.973, 0.892], [2.33, 4.866, 0.992], [4.755, 9.41, 3.449], [9.542, 5.929, 9.726], [4.182, 7.251, 5.508], [4.115, 10.021, 6.35], [4.638, 5.757, 10.076], [0.428, 3.879, 10.187], [3.651, 11.002, 8.919], [6.729, 8.645, 8.843], [3.745, 8.327, 8.429], [10.755, 5.815, 4.17], [6.138, 0.041, 9.393], [8.412, 7.462, 6.125], [1.907, 5.921, 8.45], [6.422, 6.197, 7.523], [9.224, 9.58, 1.334], [7.526, 1.06, 7.315], [10.277, 2.457, 0.634], [6.815, 3.507, 6.898], [1.075, 1.757, 5.141], [6.834, 1.418, 1.508], [9.307, 4.545, 6.756], [6.81, 9.753, 6.109], [1.545, 7.272, 5.001], [9.367, 8.164, 3.57], [3.532, 1.57, 6.181], [4.736, 2.341, 8.901], [3.079, 4.952, 4.134], [0.848, 8.07, 10.438], [5.627, 9.931, 0.973], [9.609, 1.917, 6.065], [0.959, 4.186, 6.356], [0.645, 3.454, 2.829], [3.357, 8.653, 0.073], [2.932, 10.631, 2.13], [6.917, 3.984, 10.079], [6.95, 7.344, 3.971], [3.63, 4.008, 6.814], [1.888, 2.268, 0.786], [1.353, 9.696, 6.922], [8.928, 1.692, 3.429], [10.301, 11.051, 8.16], [3.601, 2.182, 2.948], [1.413, 1.995, 8.174], [10.672, 7.262, 7.564], [2.988, 7.596, 2.728], [7.452, 10.237, 3.529], [8.591, 4.348, 4.101], [10.677, 5.4, 1.178], [0.331, 8.198, 1.911], [0.57, 9.816, 4.267], [7.874, 4.421, 1.445]], "Ti": [[0.585, 3.708, 0.853], [3.015, 9.822, 7.709], [8.521, 2.836, 7.291], [4.154, 8.747, 1.811], [3.585, 3.357, 1.467], [10.579, 9.423, 2.786], [7.871, 8.843, 4.924], [2.064, 2.63, 6.63]], "Y": [[5.276, 0.86, 7.395], [8.142, 10.574, 8.767], [9.04, 0.686, 1.466], [2.785, 8.995, 4.561], [0.089, 9.08, 8.697], [7.915, 0.598, 5.072], [10.741, 1.435, 9.716], [10.688, 7.711, 5.426], [7.17, 3.119, 3.005], [11.07, 0.085, 6.082], [9.087, 4.136, 10.832], [10.035, 7.556, 0.114], [4.392, 3.185, 4.828], [1.502, 9.806, 0.613], [5.347, 4.432, 8.422], [5.186, 0.313, 2.65], [6.213, 5.581, 0.41], [10.563, 3.562, 4.763], [9.08, 5.913, 2.721], [2.845, 1.616, 9.934], [11.089, 5.01, 8.26], [2.581, 5.869, 6.318], [2.645, 6.545, 10.334], [5.105, 9.463, 10.053], [5.529, 8.144, 6.953], [6.415, 1.842, 10.568], [4.85, 6.318, 3.584], [1.425, 5.919, 3.001], [8.408, 7.155, 8.338], [7.481, 5.372, 5.716], [7.231, 8.688, 2.001], [1.495, 1.302, 2.87]]}}, "run_times": ["melt and quench on the learned potential PET-MAD-S 1.6 (with VASP's single points, to correct its pressure), 6 runs (101 to 104 atoms): 14,227 to 20,185 s each on 4 vCPUs (AMD EPYC).", "r²SCAN+rVV10 relaxation in VASP, 6 runs (101 to 104 atoms): 494 to 4,185 s each on 16 vCPUs (AMD EPYC).", "r²SCAN response to a field in VASP, 4 runs (101 to 104 atoms): 2,482 to 4,193 s each on 16 vCPUs (AMD EPYC).", "r²SCAN+rVV10 force constants in VASP, 4 runs (101 to 104 atoms): 938 to 2,066 s each on 16 vCPUs (AMD EPYC).", "r²SCAN+rVV10 elastic constants in VASP, 6 runs (101 to 104 atoms): 963 to 2,572 s each on 16 vCPUs (AMD EPYC, Intel Xeon).", "HSE06 levels in VASP, 4 runs (101 to 104 atoms): 400 to 626 s each on 16 vCPUs (AMD EPYC).", "r²SCAN optical spectrum in VASP, 4 runs (101 to 104 atoms): 974 to 1,902 s each on 16 vCPUs (AMD EPYC)."]}